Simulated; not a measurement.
{"series": "The resistance of grain boundaries in Al (fcc): symmetric tilt about [001]", "what_changes": "the tilt angle, which is 0° on (100). A member keeps its usual name, which may be another description of the same boundary.", "about": "These values are gathered from the members' own records, and the series may have further members that aren't given here. A pair of members is compared in the methods that have both. The methods disagree on it if two put it in opposite orders, each by more than any stated margin, and it's otherwise too close to tell if one is within that margin. Signs are counted likewise. A percentage is null where the mean size is within the margin. Agreement between methods doesn't show that they're right.", "quantities": [{"quantity": "the specific resistance at 300 K, in fΩ m²", "methods_and_checks": ["Landauer transmission from plane-wave DFT, in r²SCAN, PBEsol and LAK (the meta-GGA of Lebeda, Aschebrock and Kümmel), across one flat, ordered boundary that r²SCAN relaxed from potentials' proposals. The resistance leaves out the perfect crystals' ballistic one. This method missed its lab check. As a share of what measured polycrystals show for each boundary crossed, which is itself uncertain by up to twofold, the median resistance of clean coincidence boundaries was about 90% in Al, 20% in Cu and 20% in Ni. Against less certain measurements it was about 50% in Au and 80% in Mo. Aluminium's coherent twin resisted 9 times as much as in its one measurement, in each of two programs. Earlier studies by this method missed too, as real boundaries in bulk metals resisted more than the calculated ones."], "members": [{"member": "Σ41 (910)[001] symmetric tilt boundary, at 12.7°", "r²SCAN": 0.197, "PBEsol": 0.186, "LAK": 0.197}, {"member": "Σ65 (810)[001] symmetric tilt boundary, at 14.2°", "r²SCAN": 0.248, "PBEsol": 0.23, "LAK": 0.251}, {"member": "Σ25 (710)[001] symmetric tilt boundary, at 16.3°", "r²SCAN": 0.279, "PBEsol": 0.255, "LAK": 0.285}, {"member": "Σ37 (610)[001] symmetric tilt boundary, at 18.9°", "r²SCAN": 0.275, "PBEsol": 0.253, "LAK": 0.277}, {"member": "Σ13 (510)[001] symmetric tilt boundary, at 22.6°", "r²SCAN": 0.302, "PBEsol": 0.27, "LAK": 0.307}, {"member": "Σ85 (920)[001] symmetric tilt boundary, at 25.1°", "r²SCAN": 0.313, "PBEsol": 0.283, "LAK": 0.321}, {"member": "Σ17 (410)[001] symmetric tilt boundary, at 28.1°", "r²SCAN": 0.323, "PBEsol": 0.293, "LAK": 0.33}, {"member": "Σ53 (720)[001] symmetric tilt boundary, at 31.9°", "r²SCAN": 0.326, "PBEsol": 0.295, "LAK": 0.332}, {"member": "Σ5 (310)[001] symmetric tilt boundary, at 36.9°", "r²SCAN": 0.349, "PBEsol": 0.321, "LAK": 0.353}, {"member": "Σ73 (830)[001] symmetric tilt boundary, at 41.1°", "r²SCAN": 0.35, "PBEsol": 0.324, "LAK": 0.356}, {"member": "Σ29 (520)[001] symmetric tilt boundary, at 43.6°", "r²SCAN": 0.366, "PBEsol": 0.332, "LAK": 0.376}, {"member": "Σ29 (730)[001] symmetric tilt boundary, at 46.4°", "r²SCAN": 0.396, "PBEsol": 0.348, "LAK": 0.411}, {"member": "Σ97 (940)[001] symmetric tilt boundary, at 47.9°", "r²SCAN": 0.415, "PBEsol": 0.367, "LAK": 0.429}, {"member": "Σ5 (210)[001] symmetric tilt boundary, at 53.1°", "r²SCAN": 0.436, "PBEsol": 0.385, "LAK": 0.449}, {"member": "Σ53 (950)[001] symmetric tilt boundary, at 58.1°", "r²SCAN": 0.408, "PBEsol": 0.369, "LAK": 0.418}, {"member": "Σ65 (740)[001] symmetric tilt boundary, at 59.5°", "r²SCAN": 0.403, "PBEsol": 0.363, "LAK": 0.413}, {"member": "Σ17 (530)[001] symmetric tilt boundary, at 61.9°", "r²SCAN": 0.408, "PBEsol": 0.36, "LAK": 0.42}, {"member": "Σ89 (850)[001] symmetric tilt boundary, at 64.0°", "r²SCAN": 0.413, "PBEsol": 0.363, "LAK": 0.426}, {"member": "Σ13 (320)[001] symmetric tilt boundary, at 67.4°", "r²SCAN": 0.412, "PBEsol": 0.36, "LAK": 0.423}, {"member": "Σ37 (750)[001] symmetric tilt boundary, at 71.1°", "r²SCAN": 0.378, "PBEsol": 0.332, "LAK": 0.389}, {"member": "Σ25 (430)[001] symmetric tilt boundary, at 73.7°", "r²SCAN": 0.339, "PBEsol": 0.292, "LAK": 0.349}, {"member": "Σ41 (540)[001] symmetric tilt boundary, at 77.3°", "r²SCAN": 0.296, "PBEsol": 0.255, "LAK": 0.304}, {"member": "Σ61 (650)[001] symmetric tilt boundary, at 79.6°", "r²SCAN": 0.259, "PBEsol": 0.228, "LAK": 0.262}, {"member": "Σ85 (760)[001] symmetric tilt boundary, at 81.2°", "r²SCAN": 0.225, "PBEsol": 0.201, "LAK": 0.223}], "agreement": {"margin": 0.005, "all methods": {"on_each_member's_sign": {"agree": 24, "disagree": 0}, "on_each_pair's_order": {"agree": 250, "disagree": 1, "too_close_to_tell": 25}}, "PBEsol against r²SCAN": {"on_each_member's_sign": {"agree": 24, "disagree": 0}, "on_each_pair's_order": {"agree": 253, "disagree": 0, "too_close_to_tell": 23}, "mean_difference": -0.0355, "mean_absolute_difference_as_percent_of_the_mean_size": 10.5, "mean_absolute_difference_in_changes_between_members_as_percent_of_their_mean_size": 17.2}, "LAK against r²SCAN": {"on_each_member's_sign": {"agree": 24, "disagree": 0}, "on_each_pair's_order": {"agree": 260, "disagree": 0, "too_close_to_tell": 16}, "mean_difference": 0.00771, "mean_absolute_difference_as_percent_of_the_mean_size": 2.3, "mean_absolute_difference_in_changes_between_members_as_percent_of_their_mean_size": 6.7}}}]}